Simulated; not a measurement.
{"formula": "SrCa5S6", "space_group": "C2/m", "property": "lattice thermal conductivity", "of": {"temperature_K": 600}, "method": {"name": "the phonons' Boltzmann equation with three-phonon, four-phonon and isotope scattering, and wave-like tunnelling between branches, on forces from r²SCAN", "program": "The DFT code, phono3py 4.13 and FourPhonon 1.3, with our own scripts for the force constants", "known_error": "In our test of r²SCAN near 300 K on 44 crystals that are bonded in three dimensions, it lay typically 13% above single crystals' measured values and 50% above polycrystals', and one in ten was off by a factor of 2."}, "notes": ["Sr and Ca are ordered here on sites with like surroundings, over which a real sample may mix them at random. The conductivity is the ordered model's. Scattering by disorder is left out, so the disordered alloy's may be several times lower, above all where it mixes unlike masses.", "The conductivity is a mean over directions, for the perfect lattice as it is at 0 K, whether or not that survives to this temperature.", "The force constants were fitted to the forces in 118 randomly displaced supercells, with Born charges found by perturbation theory with r²SCAN.", "The strongest bonds set the cubic forces' share, which says little of a loosely held atom.", "The carriers' medians are weighted by the heat that each mode carries, and that of the free path needn't be the product of the other two. These medians follow whichever modes still carry the heat, so more scattering can raise them.", "Branches are counted from the lowest at each wavevector.", "The phonons' mesh has 810 wavevectors, and a listed mode's share of the heat is that of all its equivalent wavevectors together. The modes nearest Γ also stand for the longer waves that the mesh misses, so their shares, and those of the lowest frequencies, depend on the mesh. The four-phonon rates are sampled at random, so the lifetime and share of a mode that is scattered mostly that way can be far off.", "Tunnelling between branches is in the conductivity, and is left out of the shares of the heat and of the medians.", "This cell is nearly made up of copies of a smaller one, whose branches it folds together, so tunnelling's share isn't settled. In our test, on structures that a learned potential relaxed and with its forces, practically pure MgO, Si and AlN in cells of 16 to 64 atoms got 11 to 25% less conductivity than in their own cells, and up to 22% of it counted as tunnelling, against under 1%.", "An element's sites are numbered in the order in which the structure lists them.", "Wavevectors q are in the reciprocal axes of the conventional cell. After ≡ comes the shortest equivalent one.", "The remaining notes are on the crystal's structure and ground state.", "The gap in r²SCAN is typically 20 to 30% too narrow, by our tests."], "structure": {"cell": {"a": 7.053, "b": 12.215, "c": 7.05, "beta": 109.49}, "sites": [["Sr", "2a", 0, 0, 0], ["Ca", "2d", 0, 0.5, 0.5], ["Ca", "4g", 0, 0.3331, 0], ["Ca", "4h", 0, 0.1664, 0.5], ["S", "4i", 0.2561, 0, 0.7447], ["S", "8j", 0.2446, 0.3294, 0.746]], "relaxed_in": "r²SCAN", "starting_structure": "a calculated one from the Alexandria database"}, "values": {"conductivity_W_per_m_K": 4.6, "conductivity_by_axis_W_per_m_K": {"a": 4.6, "b": 4.5, "c": 4.8}, "principal_conductivities_W_per_m_K": [4.4, 4.5, 4.9], "isotopically_pure_conductivity_W_per_m_K": 4.6, "conductivity_in_100_nm_grains_W_per_m_K": 3.3, "conductivity_by_axis_within_one_100_nm_grain_W_per_m_K": {"a": 3.3, "b": 3.1, "c": 3.5}, "frequency_below_which_heat_is_carried_in_100_nm_grains_cm-1": {"50%": 93, "90%": 191}, "percent_of_heat_by_the_lowest_three_branches_in_100_nm_grains": 57, "lattice_thermal_diffusivity_mm2_per_s": 2.7, "isochoric_heat_capacity_MJ_per_m3_K": 1.7, "heat_carriers": {"median_free_path_nm": 21, "median_speed_km_per_s": 3.3, "median_lifetime_ps": 6.2, "percent_of_heat_capacity_that_carries_half_the_heat": 1.4}, "frequency_below_which_heat_is_carried_cm-1": {"50%": 73, "90%": 180}, "percent_of_heat_by_frequency_cm-1": {"0 to 25": 11, "25 to 50": 23, "50 to 75": 18, "75 to 100": 15, "100 to 125": 6, "125 to 150": 8, "150 to 175": 8, "175 to 200": 5, "200 to 225": 1, "over 225": 5}, "percent_of_heat_by_branch": {"1": 38, "2": 15, "3": 16, "4": 2, "5": 1, "6": 3, "7 to 36": 25}, "modes_that_carry_the_most_heat": [{"branch": 1, "at": "q = (0, 1/5, 0)", "equivalent_wavevectors": 2, "frequency_cm-1": 19, "speed_km_per_s": 3.5, "lifetime_ps": 220, "percent_of_heat": 4.3}, {"branch": 1, "at": "q = (1/9, 0, −1/9)", "equivalent_wavevectors": 2, "frequency_cm-1": 22, "speed_km_per_s": 3.4, "lifetime_ps": 160, "percent_of_heat": 2.9}, {"branch": 2, "at": "q = (1/9, 0, −1/9)", "equivalent_wavevectors": 2, "frequency_cm-1": 22, "speed_km_per_s": 3.4, "lifetime_ps": 160, "percent_of_heat": 2.9}, {"branch": 1, "at": "q = (0, 1/5, 1/9)", "equivalent_wavevectors": 4, "frequency_cm-1": 27, "speed_km_per_s": 3.5, "lifetime_ps": 78, "percent_of_heat": 2.5}, {"branch": 1, "at": "q = (1/9, 1/5, 0)", "equivalent_wavevectors": 4, "frequency_cm-1": 27, "speed_km_per_s": 3.5, "lifetime_ps": 77, "percent_of_heat": 2.5}, {"branch": 3, "at": "q = (0, 0, 1/9)", "equivalent_wavevectors": 2, "frequency_cm-1": 34, "speed_km_per_s": 6.1, "lifetime_ps": 37, "percent_of_heat": 2.1}, {"branch": 3, "at": "q = (1/9, 0, 0)", "equivalent_wavevectors": 2, "frequency_cm-1": 34, "speed_km_per_s": 6.1, "lifetime_ps": 34, "percent_of_heat": 1.9}, {"branch": 1, "at": "q = (1/9, 1/5, 1/9)", "equivalent_wavevectors": 4, "frequency_cm-1": 37, "speed_km_per_s": 3.3, "lifetime_ps": 64, "percent_of_heat": 1.5}], "heat_capacity_weighted_anharmonic_linewidth_percent_of_frequency": 2.2, "that_linewidth_without_four_phonon_scattering_percent": 1.0, "cubic_forces_at_classical_thermal_displacements_percent_of_harmonic": 24, "four_phonon_percent_of_heat_carrying_phonons_scattering": 16, "tunnelling_percent_of_conductivity": null}, "ground_state": {"method": "r²SCAN", "program": "dft", "energy_above_hull_meV_per_atom": 10, "magnetic_order": "none"}, "notes_on_the_results": {"notes": ["The direction of the lowest principal value lies 25° from the normal to b and c.", "The conductivity would be 30% higher without four-phonon scattering, and 1% lower in the relaxation-time approximation.", "Our own correction for the longest sound waves, which phono3py's mesh samples poorly, gives 10% of the conductivity.", "The grains' walls are taken to scatter every phonon. The conductivity in grains includes 0.45 W/(m K) of tunnelling, which was calculated again with the walls' scattering added to the modes' widths. The values by axis within one grain include tunnelling.", "Tunnelling isn't calculated again for the mean values without four-phonon scattering and with one isotope of each element, but is held at 0.45 W/(m K).", "By the fitted force constants, the lowest optical mode at Γ is 125 cm⁻¹, with 64% of its kinetic energy on Sr, 21% on Ca (17% on Ca2) and 15% on S; and the lowest mode of the waves that double the cell, at the zone-boundary point q = (1, 0, 0) ≡ (0, 1, 0), is 84 cm⁻¹, with 49% of its kinetic energy on Sr, 26% on S (19% on S1) and 25% on Ca (11% on Ca1). A mode can be low because its atoms are heavy, so these shares needn't show which atom is held most loosely.", "A separate calculation of its harmonic spectrum, by frozen waves, found no imaginary mode at its own wavevectors."]}, "run_times": {"this_property": ["Drawing of randomly displaced supercells: 1 s on 4 vCPUs (AMD EPYC).", "r²SCAN single point, 110 runs: from 7 s (48 atoms, 6 k-points) to 27 s (60 atoms, 16 k-points) on 16 vCPUs, summing to 22 min.", "r²SCAN single point, 12 runs (36 atoms, 2×2×2 k-mesh): 19 to 24 s each on 4 vCPUs (AMD EPYC), summing to 4.6 min.", "r²SCAN DFPT permittivity and Born charges with their ground state (12 atoms, 36 k-points, further k-points of its own for the field's response): 18 s on 16 vCPUs (AMD EPYC).", "phono3py and FourPhonon, phonon Boltzmann transport with three-phonon scattering and randomly sampled four-phonon processes, after a fit of force constants to given forces (12 atoms, 810 three-phonon q-points): 6.3 min on 16 vCPUs (AMD EPYC).", "Together these used 8.0 vCPU-hours."]}}